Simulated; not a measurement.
{"formula": "Sc6Si2C", "space_group": "Fm-3m", "property": "magnetic ground state among collinear orders", "method": {"name": "r²SCAN", "program": "dft", "known_error": "On metals with no moment on V to Ni or in an f shell in our tests, it told rightly whether a magnet has a net moment or is an antiferromagnet in 4 of 7, gave moments to 7 of 18 that have no magnetic order, and made weak magnets' moments several times too large. Its competing phases and elements may have used any of our builds. Put on one zero, their energies agreed within 0.13 meV per atom in nine of ten, but about one magnetic run in fifty ended in another state."}, "notes": ["The moments are spins alone, and a site's is that within a sphere whose radius is about 0.4 of its atom's shortest bond.", "The polarisation is averaged over about 0.1 eV."], "caution": "Some of these results are doubtful; see the notes after them.", "values": {"magnetic_order": "ferromagnetic", "kind_of_order_is_decided_in_this_method": false, "net_moment_μB_per_formula_unit": 1.71, "magnetisation_T": 0.12, "site_moments_μB": {"Sc": 0.13, "C": -0.06}, "spin_polarisation_at_fermi_level_percent": 2, "list_of_orders": [{"order": "parallel spins", "energy_meV_per_magnetic_atom": 0}, {"order": "no moments", "energy_meV_per_magnetic_atom": 0.8}]}, "structure": {"cell": {"a": 8.763}, "sites": [["Sc", "24e", 0.2485, 0, 0], ["Si", "8c", 0.25, 0.25, 0.25], ["C", "4a", 0, 0, 0]], "relaxed_in": "r²SCAN", "starting_structure": "a calculated one from the Alexandria database"}, "ground_state": {"method": "r²SCAN", "program": "dft", "energy_above_hull_meV_per_atom": 107}, "notes_on_the_results": {"notes": ["By their coarse meshes of k-points, the list's energies can be several meV off.", "The magnetic order is undecided, since the lowest states are too close to rank with confidence. One of them has no moments, and the values are for another. DFT often gives a metal weak moments that the real one lacks, so this one's may not be real.", "This is the lowest state found from seven collinear starts. The list's distances and energies, per Sc, are from rougher runs with fewer k-points, on the structure relaxed from parallel spins. With the two compared states relaxed and with the full k-points, the best other state lies 0.8 meV per Sc higher."]}}